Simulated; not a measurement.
{"formula": "YZn2Ga", "space_group": "P6_3/mmc", "property": "relaxed structure and formation energy", "method": {"name": "r²SCAN", "program": "dft", "known_error": "On alloys and other crystals with few anions or none in our tests, it missed measured formation enthalpies by 0.05 eV per atom and volumes by 1.5% on average. Its competing phases and elements may have used any of our builds. Put on one zero, their energies agreed within 0.13 meV per atom in nine of ten, but about one magnetic run in fifty ended in another state."}, "notes": ["A learned potential took the relaxation's first steps, and DFT finished it. No distortion of lower symmetry was looked for, except any that an order of spins or orbitals brings, so the crystal may be unstable against one.", "The hull is built from a list of measured and predicted phases of these elements, in the same method. Most of those were relaxed by a learned potential and then loosely by DFT, which in a few left the potential's cell as it was.", "In our tests the cohesive energies of 22 transition metals missed by 0.4 eV per atom on average, and a compound carries its elements' errors in proportion.", "The states at the Fermi level are averaged over about 0.1 eV.", "The formation energy is relative to hcp Y (ferromagnetic in r²SCAN, unlike the real metal; the moments lower that metal by about 40 meV per Y atom), hcp Zn and α-Ga.", "Our list of phases has no other structure of this formula, so none was compared."], "values": {"formation_energy_eV_per_atom": -0.439, "energy_above_hull_meV_per_atom": 108, "cohesive_energy_eV_per_atom": 2.91, "band_gap_eV": 0.0, "states_at_fermi_level_per_eV_per_atom": 0.15, "unenhanced_sommerfeld_coefficient_mJ_per_K2_per_mol_of_atoms": 0.35, "density_g_per_cm3": 6.5, "volume_Å3_per_atom": 18.49, "magnetic_order": "none", "dimensions_of_bonding": 3, "is_polar": false, "nearest_neighbours_Å": {"Zn–Ga": 2.61, "Y–Zn": 2.9}, "neighbours": {"Y": "8 Zn (6 at 2.90 and 2 at 3.12 Å) and 6 Ga at 3.39 Å", "Zn": "3 Ga at 2.61 Å, 4 Y (3 at 2.90 and 1 at 3.12 Å) and 4 Zn (3 at 2.96 and 1 at 3.02 Å)", "Ga": "6 Zn at 2.61 Å and 6 Y at 3.39 Å"}, "lowest_mixture_of_other_formulas": [{"formula": "YZnGa", "space_group": "P6_3mc", "share_of_atoms": 0.397, "formation_energy_eV_per_atom": -0.677, "structure_is_by_analogy": true}, {"formula": "Y3Zn4Ga4", "space_group": "Immm", "share_of_atoms": 0.324, "formation_energy_eV_per_atom": -0.614, "structure_is_by_analogy": true}, {"formula": "Y2Zn17", "space_group": "R-3m", "share_of_atoms": 0.279, "formation_energy_eV_per_atom": -0.283, "structure_is_from": "the Materials Project"}], "energy_above_that_mixture_meV_per_atom": 108}, "structure": {"cell": {"a": 4.295, "c": 9.262}, "sites": [["Y", "2c", "1/3", "2/3", 0.25], ["Zn", "4f", "1/3", "2/3", 0.5868], ["Ga", "2a", 0, 0, 0]], "relaxed_in": "r²SCAN", "before_relaxation": {"source": "a calculated one from the Alexandria database", "space_group": "P6_3/mmc", "cell": {"a": 4.366, "c": 9.211}, "sites": [["Y", "2c", "1/3", "2/3", 0.25], ["Zn", "4f", "1/3", "2/3", 0.5897], ["Ga", "2a", 0, 0, 0]]}}, "notes_on_the_results": {"notes": ["No lower state came from starting with parallel spins.", "Its electrons could fill whole bands, but these overlap the next by at least 1.51 eV."]}, "run_times": {"relaxation_and_ground_state": ["The learned potential PET-MAD, first guess at the structure, which DFT may not use (8 atoms): 18 s on 4 vCPUs (Intel Xeon).", "r²SCAN single point, 5 runs (8 atoms): from 8 s (256 k-points, light settings) to 25 s (864 k-points) on 4 vCPUs (Intel Xeon), summing to 82 s.", "r²SCAN relaxation (8 atoms, 324 k-points, 6 steps): 20 s on 4 vCPUs (Intel Xeon).", "r²SCAN relaxation (8 atoms, 864 k-points, 4 steps): 16 s on 16 vCPUs (Intel Xeon).", "r²SCAN single point with band energies (8 atoms, 405 k-points, bands at 128 k-points): 35 s on 4 vCPUs (Intel Xeon).", "Together these used 15 vCPU-minutes."]}}